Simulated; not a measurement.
{"formula": "K3Cr(CN)6", "space_group": "P2_1/c", "property": "a calculation that gave no result", "of": {"calculation": "magnetocrystalline anisotropy", "settings": {"functional": "r2SCAN", "self-consistent": false}}, "method": {"name": "magnetocrystalline anisotropy, for the crystal as relaxed in r²SCAN", "program": "dft"}, "notes": ["The remaining notes are on the crystal's structure and ground state.", "r²SCAN can choose the wrong magnetic order, or give one to a crystal that really has none."], "caution": "The crystal's structure or ground state is in some doubt; see the notes after the results.", "structure": {"cell": {"a": 8.455, "b": 13.637, "c": 13.535, "beta": 128.56}, "sites": [["K", "4e", 0.107, 0.2394, 0.4799], ["K", "4e", 0.1458, 0.0025, 0.7717], ["K", "4e", 0.3341, 0.5009, 0.7101], ["Cr", "4e", 0.3951, 0.7434, 0.019], ["C", "4e", 0.167, 0.6599, 0.4639], ["C", "4e", 0.22, 0.6815, 0.8422], ["C", "4e", 0.2859, 0.6491, 0.0817], ["C", "4e", 0.373, 0.1473, 0.4188], ["C", "4e", 0.4344, 0.1893, 0.8082], ["C", "4e", 0.4868, 0.1562, 0.033], ["N", "4e", 0.0392, 0.6055, 0.4365], ["N", "4e", 0.1202, 0.6461, 0.7421], ["N", "4e", 0.2261, 0.6001, 0.1225], ["N", "4e", 0.2363, 0.0954, 0.3796], ["N", "4e", 0.3414, 0.146, 0.7134], ["N", "4e", 0.4156, 0.0979, 0.0577]], "relaxed_in": "r²SCAN", "starting_structure": "a measured one from the Crystallography Open Database"}, "ground_state": {"method": "r²SCAN", "program": "dft", "energy_above_hull_meV_per_atom": 158, "magnetic_order": "ferromagnetic", "kind_of_order_is_decided_in_this_method": false}, "notes_on_the_results": {"notes": ["The anisotropy is not settled, since the spins' response to spin–orbit coupling comes out unstable. An unstable response may be the method's fault, or the calculated collinear order may be no minimum.", "The remaining notes are on the crystal's structure and ground state.", "The crystal's relaxation began in space group P-1 with 64 atoms in the primitive cell, and ended within 0.03 Å of the higher symmetry of space group P2_1/c.", "The magnetic order is undecided, since the lowest states are too close to rank with confidence.", "Without a U, the gap in r²SCAN of a compound with moments on an open d shell can be several times too narrow."]}, "run_times": {"this_calculation": ["r²SCAN single point with force-theorem magnetic anisotropy, stopped by an error, 2 runs (64 atoms, 12 k-points, spin-polarised): 7.4 to 9.0 min each on 16 vCPUs (Intel Xeon).", "r²SCAN single point with force-theorem magnetic anisotropy, stopped by an error (64 atoms, 12 k-points, spin-polarised): 5.5 min on 32 vCPUs (Intel Xeon).", "Together these used 7.3 vCPU-hours."]}}